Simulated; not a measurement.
{"material": "amorphous Si₀.₈Al₀.₂O₁.₉ on GaN", "family": "amorphous insulators on GaN and silicon carbide", "design": {"channel": "GaN", "host": "Si", "guest": "Al", "share": 0.2, "nitrogen": 0}, "what": "one periodic stack of amorphous Si₀.₈Al₀.₂O₁.₉ and GaN(0001), with two interfaces", "formula": "Al8Ga120H18N120O85Si32", "method": "Quenched from the melt with the learned potential PET-MAD, and partly relaxed in r²SCAN with the channel's inner planes held. The barriers use this stack's line-up, HSE06 edges for the channel, and dielectric-dependent PBE0 edges for the vibrating glass. The channel is two mirrored halves, whose backs are capped with hydrogen and face each other across a gap.", "check_against_measurements": {"summary": "Barriers for holes were compared with 18 photoemission values from three groups, mostly of simple oxides on GaN. A change of insulator within one group's values was 0.63 eV off, against 1.03 eV for predicting no change, but among the metal oxides alone it was hardly better than predicting no change. Barriers for electrons failed the same check (1.6 eV off, no better than no change), and oxynitrides, the interface's own dipole and the other properties are unchecked.", "properties": {"barrier for holes": {"bar": "missed, with an error in a change of 0.63 eV, where 0.5 was allowed and predicting no change gives 1.03", "least_change_taken_as_resolved": "0.65 eV"}}, "failed": {"barrier for electrons": "an error in a change of 1.63 eV, against a bar of 0.50 and 1.60 for predicting no change"}}, "known_limit": "Against 12 measured cases on GaN and SiC, ten of this method's conduction edges were within about 0.8 eV, as often high as low. MgO's was about 3 eV too low, and that of an oxide of Al and Ti 1.5 eV too high. So a change in the barrier for electrons between insulators was no better than predicting none.", "caveats": ["By our own rule, a cell is partly crystallised if its cations' strongest Bragg peak is over half a perfect crystal's. Glassy ones have 0.15 to 0.4 of it, and some lie between.", "The hybrid's gaps of these glasses can miss those of real films by about 2 eV either way. Silica's is 9.9 eV against a measured 8.9 (Afanas'ev and Stesmans, 2000), and MgO's barriers on GaN are 2.3 eV for holes and 0.1 for electrons, against a measured 1.2 and 2.8 (Supardan and colleagues, 2019)."], "against_photoemission": "This very pair wasn't compared. In the check's SiO₂ on GaN, the barrier for holes is within 0.1 eV of the median of 2 series of measurements (whose values span 1.2 eV). This design may miss by another amount.", "quench_ps": 13.8, "partly_crystallised": false, "strongest_bragg_peak_of_the_cations": 0.208, "barriers_ev": {"electrons": 4.615, "holes": 1.209}, "r2scan_gap_at_one_k_point_ev": 1.727, "largest_force_left_ev_angstrom": 0.09, "structure_from_learned_potential": {"lattice_angstrom": [[9.567, 5.524, 0.0], [-9.567, 5.524, 0.0], [0.0, 0.0, 46.307]], "sites_fractional": [["Ga", 0.0027, 0.4989, 0.6058], ["Ga", 0.1784, 0.8352, 0.6068], ["Ga", 0.9968, 0.0007, 0.6039], ["Ga", 0.1666, 0.3302, 0.6051], ["Ga", 0.3396, 0.6634, 0.6099], ["Ga", 0.34, 0.1743, 0.6025], ["Ga", 0.5114, 0.5059, 0.6039], ["Ga", 0.6781, 0.8397, 0.6073], ["Ga", 0.5025, 0.9983, 0.6058], ["Ga", 0.6747, 0.3367, 0.6038], ["Ga", 0.8484, 0.6785, 0.6069], ["Ga", 0.8307, 0.1629, 0.6043], ["N", 0.1723, 0.665, 0.5936], ["N", 0.3387, 0.0039, 0.5933], ["N", 0.169, 0.1645, 0.591], ["N", 0.3377, 0.498, 0.593], ["N", 0.4987, 0.8305, 0.5925], ["N", 0.5076, 0.336, 0.5903], ["N", 0.6795, 0.6753, 0.5925], ["N", 0.8336, 0.0039, 0.5891], ["N", 0.6641, 0.1672, 0.5911], ["N", 0.8388, 0.5065, 0.5926], ["N", 0.0141, 0.8386, 0.5916], ["N", 0.9991, 0.3328, 0.5921], ["Ga", 0.1682, 0.6665, 0.5507], ["Ga", 0.3339, 0.9996, 0.5499], ["Ga", 0.1662, 0.166, 0.5491], ["Ga", 0.3337, 0.5005, 0.5503], ["Ga", 0.4994, 0.8321, 0.5506], ["Ga", 0.5013, 0.334, 0.5487], ["Ga", 0.6695, 0.6694, 0.5501], ["Ga", 0.8324, 0.9999, 0.5486], ["Ga", 0.6659, 0.1662, 0.5493], ["Ga", 0.8344, 0.5017, 0.5499], ["Ga", 0.002, 0.8338, 0.5498], ["Ga", 0.9994, 0.333, 0.5498], ["N", 0.0, 0.5, 0.536], ["N", 0.1667, 0.8333, 0.536], ["N", 0.0, 0.0, 0.536], ["N", 0.1667, 0.3333, 0.536], ["N", 0.3333, 0.6667, 0.536], ["N", 0.3333, 0.1667, 0.536], ["N", 0.5, 0.5, 0.536], ["N", 0.6667, 0.8333, 0.536], ["N", 0.5, 0.0, 0.536], ["N", 0.6667, 0.3333, 0.536], ["N", 0.8333, 0.6667, 0.536], ["N", 0.8333, 0.1667, 0.536], ["Ga", 0.0, 0.5, 0.4937], ["Ga", 0.1667, 0.8333, 0.4937], ["Ga", 0.0, 0.0, 0.4937], ["Ga", 0.1667, 0.3333, 0.4937], ["Ga", 0.3333, 0.6667, 0.4937], ["Ga", 0.3333, 0.1667, 0.4937], ["Ga", 0.5, 0.5, 0.4937], ["Ga", 0.6667, 0.8333, 0.4937], ["Ga", 0.5, 0.0, 0.4937], ["Ga", 0.6667, 0.3333, 0.4937], ["Ga", 0.8333, 0.6667, 0.4937], ["Ga", 0.8333, 0.1667, 0.4937], ["N", 0.1667, 0.6667, 0.4799], ["N", 0.3333, 1.0, 0.4799], ["N", 0.1667, 0.1667, 0.4799], ["N", 0.3333, 0.5, 0.4799], ["N", 0.5, 0.8333, 0.4799], ["N", 0.5, 0.3333, 0.4799], ["N", 0.6667, 0.6667, 0.4799], ["N", 0.8333, 1.0, 0.4799], ["N", 0.6667, 0.1667, 0.4799], ["N", 0.8333, 0.5, 0.4799], ["N", 0.0, 0.8333, 0.4799], ["N", 1.0, 0.3333, 0.4799], ["Ga", 0.1667, 0.6667, 0.4376], ["Ga", 0.3333, 1.0, 0.4376], ["Ga", 0.1667, 0.1667, 0.4376], ["Ga", 0.3333, 0.5, 0.4376], ["Ga", 0.5, 0.8333, 0.4376], ["Ga", 0.5, 0.3333, 0.4376], ["Ga", 0.6667, 0.6667, 0.4376], ["Ga", 0.8333, 1.0, 0.4376], ["Ga", 0.6667, 0.1667, 0.4376], ["Ga", 0.8333, 0.5, 0.4376], ["Ga", 0.0, 0.8333, 0.4376], ["Ga", 1.0, 0.3333, 0.4376], ["N", 0.0, 0.5, 0.4238], ["N", 0.1667, 0.8333, 0.4238], ["N", 0.0, 0.0, 0.4238], ["N", 0.1667, 0.3333, 0.4238], ["N", 0.3333, 0.6667, 0.4238], ["N", 0.3333, 0.1667, 0.4238], ["N", 0.5, 0.5, 0.4238], ["N", 0.6667, 0.8333, 0.4238], ["N", 0.5, 0.0, 0.4238], ["N", 0.6667, 0.3333, 0.4238], ["N", 0.8333, 0.6667, 0.4238], ["N", 0.8333, 0.1667, 0.4238], ["Ga", 0.0, 0.5, 0.3816], ["Ga", 0.1667, 0.8333, 0.3816], ["Ga", 0.0, 0.0, 0.3816], ["Ga", 0.1667, 0.3333, 0.3816], ["Ga", 0.3333, 0.6667, 0.3816], ["Ga", 0.3333, 0.1667, 0.3816], ["Ga", 0.5, 0.5, 0.3816], ["Ga", 0.6667, 0.8333, 0.3816], ["Ga", 0.5, 0.0, 0.3816], ["Ga", 0.6667, 0.3333, 0.3816], ["Ga", 0.8333, 0.6667, 0.3816], ["Ga", 0.8333, 0.1667, 0.3816], ["N", 0.1667, 0.6667, 0.3677], ["N", 0.3333, 1.0, 0.3677], ["N", 0.1667, 0.1667, 0.3677], ["N", 0.3333, 0.5, 0.3677], ["N", 0.5, 0.8333, 0.3677], ["N", 0.5, 0.3333, 0.3677], ["N", 0.6667, 0.6667, 0.3677], ["N", 0.8333, 1.0, 0.3677], ["N", 0.6667, 0.1667, 0.3677], ["N", 0.8333, 0.5, 0.3677], ["N", 0.0, 0.8333, 0.3677], ["N", 1.0, 0.3333, 0.3677], ["H", 0.3333, 1.0, 0.3457], ["H", 0.1667, 0.1667, 0.3457], ["H", 0.3333, 0.5, 0.3457], ["H", 0.5, 0.8333, 0.3457], ["H", 0.6667, 0.6667, 0.3457], ["H", 0.6667, 0.1667, 0.3457], ["H", 0.8333, 0.5, 0.3457], ["H", 0.0, 0.8333, 0.3457], ["H", 1.0, 0.3333, 0.3457], ["Ga", 0.9996, 0.5098, 0.001], ["Ga", 0.1517, 0.821, 0.9988], ["Ga", 0.0045, 0.9953, 0.0032], ["Ga", 0.1686, 0.3352, 0.0003], ["Ga", 0.3321, 0.6786, 0.0018], ["Ga", 0.3203, 0.1554, 0.0023], ["Ga", 0.4921, 0.502, 0.0004], ["Ga", 0.6645, 0.8344, 0.9958], ["Ga", 0.4885, 0.9988, 0.996], ["Ga", 0.6509, 0.3199, 0.9998], ["Ga", 0.8299, 0.6595, 0.005], ["Ga", 0.832, 0.162, 0.9983], ["N", 0.1629, 0.6649, 0.0166], ["N", 0.3213, 0.9902, 0.0132], ["N", 0.1646, 0.1683, 0.016], ["N", 0.33, 0.5072, 0.0144], ["N", 0.5062, 0.8423, 0.0131], ["N", 0.49, 0.3281, 0.012], ["N", 0.6648, 0.6666, 0.0127], ["N", 0.8345, 0.9954, 0.0127], ["N", 0.6638, 0.1624, 0.0126], ["N", 0.8195, 0.4862, 0.0132], ["N", 0.9912, 0.8223, 0.0169], ["N", 0.997, 0.3362, 0.0113], ["Ga", 0.1667, 0.6668, 0.0573], ["Ga", 0.3322, 0.9975, 0.0557], ["Ga", 0.1667, 0.1673, 0.0574], ["Ga", 0.3324, 0.5013, 0.0562], ["Ga", 0.502, 0.8357, 0.0553], ["Ga", 0.4991, 0.333, 0.056], ["Ga", 0.666, 0.6681, 0.0558], ["Ga", 0.8325, 0.9986, 0.0553], ["Ga", 0.6662, 0.1652, 0.0552], ["Ga", 0.8318, 0.4974, 0.0567], ["Ga", 0.0004, 0.8325, 0.0578], ["Ga", 0.9995, 0.3334, 0.0551], ["N", 0.0, 0.5, 0.0699], ["N", 0.1667, 0.8333, 0.0699], ["N", 0.0, 0.0, 0.0699], ["N", 0.1667, 0.3333, 0.0699], ["N", 0.3333, 0.6667, 0.0699], ["N", 0.3333, 0.1667, 0.0699], ["N", 0.5, 0.5, 0.0699], ["N", 0.6667, 0.8333, 0.0699], ["N", 0.5, 0.0, 0.0699], ["N", 0.6667, 0.3333, 0.0699], ["N", 0.8333, 0.6667, 0.0699], ["N", 0.8333, 0.1667, 0.0699], ["Ga", 0.0, 0.5, 0.1122], ["Ga", 0.1667, 0.8333, 0.1122], ["Ga", 0.0, 0.0, 0.1122], ["Ga", 0.1667, 0.3333, 0.1122], ["Ga", 0.3333, 0.6667, 0.1122], ["Ga", 0.3333, 0.1667, 0.1122], ["Ga", 0.5, 0.5, 0.1122], ["Ga", 0.6667, 0.8333, 0.1122], ["Ga", 0.5, 0.0, 0.1122], ["Ga", 0.6667, 0.3333, 0.1122], ["Ga", 0.8333, 0.6667, 0.1122], ["Ga", 0.8333, 0.1667, 0.1122], ["N", 0.1667, 0.6667, 0.126], ["N", 0.3333, 1.0, 0.126], ["N", 0.1667, 0.1667, 0.126], ["N", 0.3333, 0.5, 0.126], ["N", 0.5, 0.8333, 0.126], ["N", 0.5, 0.3333, 0.126], ["N", 0.6667, 0.6667, 0.126], ["N", 0.8333, 1.0, 0.126], ["N", 0.6667, 0.1667, 0.126], ["N", 0.8333, 0.5, 0.126], ["N", 0.0, 0.8333, 0.126], ["N", 1.0, 0.3333, 0.126], ["Ga", 0.1667, 0.6667, 0.1683], ["Ga", 0.3333, 1.0, 0.1683], ["Ga", 0.1667, 0.1667, 0.1683], ["Ga", 0.3333, 0.5, 0.1683], ["Ga", 0.5, 0.8333, 0.1683], ["Ga", 0.5, 0.3333, 0.1683], ["Ga", 0.6667, 0.6667, 0.1683], ["Ga", 0.8333, 1.0, 0.1683], ["Ga", 0.6667, 0.1667, 0.1683], ["Ga", 0.8333, 0.5, 0.1683], ["Ga", 0.0, 0.8333, 0.1683], ["Ga", 1.0, 0.3333, 0.1683], ["N", 0.0, 0.5, 0.1821], ["N", 0.1667, 0.8333, 0.1821], ["N", 0.0, 0.0, 0.1821], ["N", 0.1667, 0.3333, 0.1821], ["N", 0.3333, 0.6667, 0.1821], ["N", 0.3333, 0.1667, 0.1821], ["N", 0.5, 0.5, 0.1821], ["N", 0.6667, 0.8333, 0.1821], ["N", 0.5, 0.0, 0.1821], ["N", 0.6667, 0.3333, 0.1821], ["N", 0.8333, 0.6667, 0.1821], ["N", 0.8333, 0.1667, 0.1821], ["Ga", 0.0, 0.5, 0.2243], ["Ga", 0.1667, 0.8333, 0.2243], ["Ga", 0.0, 0.0, 0.2243], ["Ga", 0.1667, 0.3333, 0.2243], ["Ga", 0.3333, 0.6667, 0.2243], ["Ga", 0.3333, 0.1667, 0.2243], ["Ga", 0.5, 0.5, 0.2243], ["Ga", 0.6667, 0.8333, 0.2243], ["Ga", 0.5, 0.0, 0.2243], ["Ga", 0.6667, 0.3333, 0.2243], ["Ga", 0.8333, 0.6667, 0.2243], ["Ga", 0.8333, 0.1667, 0.2243], ["N", 0.1667, 0.6667, 0.2382], ["N", 0.3333, 1.0, 0.2382], ["N", 0.1667, 0.1667, 0.2382], ["N", 0.3333, 0.5, 0.2382], ["N", 0.5, 0.8333, 0.2382], ["N", 0.5, 0.3333, 0.2382], ["N", 0.6667, 0.6667, 0.2382], ["N", 0.8333, 1.0, 0.2382], ["N", 0.6667, 0.1667, 0.2382], ["N", 0.8333, 0.5, 0.2382], ["N", 0.0, 0.8333, 0.2382], ["N", 1.0, 0.3333, 0.2382], ["H", 0.3333, 1.0, 0.2602], ["H", 0.1667, 0.1667, 0.2602], ["H", 0.3333, 0.5, 0.2602], ["H", 0.5, 0.8333, 0.2602], ["H", 0.6667, 0.6667, 0.2602], ["H", 0.6667, 0.1667, 0.2602], ["H", 0.8333, 0.5, 0.2602], ["H", 0.0, 0.8333, 0.2602], ["H", 1.0, 0.3333, 0.2602], ["O", 0.1833, 0.752, 0.8244], ["Si", 0.4956, 0.4087, 0.771], ["O", 0.4394, 0.9182, 0.7011], ["O", 0.2398, 0.1385, 0.8782], ["O", 0.9021, 0.5142, 0.9246], ["Si", 0.8517, 0.4013, 0.8046], ["O", 0.8506, 0.2694, 0.8244], ["Si", 0.0045, 0.6676, 0.937], ["O", 0.2237, 0.2179, 0.6876], ["O", 0.9718, 0.0397, 0.9347], ["Si", 0.0148, 0.6524, 0.7193], ["O", 0.0049, 0.3078, 0.932], ["O", 0.2047, 0.5362, 0.9523], ["O", 0.9652, 0.1485, 0.6874], ["Si", 0.471, 0.938, 0.7362], ["Si", 0.5197, 0.4809, 0.7088], ["Si", 0.7833, 0.9759, 0.8788], ["O", 0.8074, 0.1137, 0.9607], ["O", 0.2297, 0.8941, 0.8728], ["Si", 0.5773, 0.8365, 0.9275], ["O", 0.8313, 0.7411, 0.8093], ["O", 0.3137, 0.5735, 0.7579], ["O", 0.8787, 0.9128, 0.6355], ["Si", 0.0473, 0.9495, 0.9392], ["O", 0.1189, 0.9647, 0.8318], ["O", 0.5665, 0.4978, 0.6405], ["Al", 0.0059, 0.3173, 0.845], ["Si", 0.2589, 0.655, 0.7386], ["Si", 0.5413, 0.1059, 0.9316], ["O", 0.9402, 0.7254, 0.6465], ["Si", 0.3494, 0.9153, 0.6736], ["O", 0.4195, 0.3115, 0.9239], ["O", 0.4195, 0.5075, 0.6872], ["O", 0.4118, 0.7211, 0.9216], ["Al", 0.8192, 0.7574, 0.7233], ["O", 0.7181, 0.0062, 0.8508], ["O", 0.0789, 0.2177, 0.8455], ["O", 0.8154, 0.2689, 0.6958], ["O", 0.6946, 0.9965, 0.6903], ["O", 0.6787, 0.3394, 0.6469], ["O", 0.8405, 0.1005, 0.7367], ["O", 0.7672, 0.013, 0.7899], ["O", 0.6162, 0.8347, 0.644], ["O", 0.1528, 0.4178, 0.6852], ["O", 0.4933, 0.9816, 0.6494], ["O", 0.3236, 0.8165, 0.7493], ["Si", 0.2794, 0.6968, 0.9401], ["Si", 0.1712, 0.3859, 0.9373], ["Al", 0.0512, 0.6687, 0.6642], ["O", 0.4373, 0.0844, 0.9048], ["O", 0.0895, 0.5836, 0.7376], ["O", 0.6628, 0.6221, 0.7116], ["Si", 0.5831, 0.1902, 0.7784], ["O", 0.1203, 0.9978, 0.6522], ["Al", 0.0753, 0.0648, 0.8538], ["O", 0.4912, 0.116, 0.9649], ["O", 0.6503, 0.5407, 0.7721], ["O", 0.6659, 0.8488, 0.8989], ["O", 0.133, 0.7645, 0.696], ["O", 0.5459, 0.7064, 0.7916], ["O", 0.951, 0.7801, 0.9332], ["O", 0.9081, 0.8606, 0.6927], ["Si", 0.7438, 0.9658, 0.7572], ["Si", 0.8271, 0.6423, 0.8348], ["O", 0.49, 0.265, 0.7804], ["O", 0.6913, 0.2465, 0.9262], ["Si", 0.8294, 0.1352, 0.7034], ["O", 0.2271, 0.8132, 0.6477], ["O", 0.0094, 0.6537, 0.9727], ["O", 0.1601, 0.7188, 0.9245], ["O", 0.0854, 0.4935, 0.8501], ["Al", 0.7133, 0.078, 0.8182], ["O", 0.3874, 0.4324, 0.7908], ["Si", 0.1261, 0.8338, 0.8445], ["O", 0.7025, 0.6224, 0.8562], ["Si", 0.6484, 0.981, 0.6573], ["O", 0.454, 0.4092, 0.8667], ["O", 0.1882, 0.993, 0.9225], ["O", 0.9129, 0.5496, 0.6923], ["Si", 0.5286, 0.4617, 0.9369], ["O", 0.6646, 0.4457, 0.9493], ["O", 0.5286, 0.0951, 0.7484], ["Al", 0.7024, 0.7079, 0.7846], ["O", 0.1168, 0.2564, 0.6408], ["O", 0.7826, 0.8381, 0.7537], ["O", 0.3296, 0.0442, 0.6837], ["O", 0.9334, 0.7084, 0.7376], ["O", 0.1939, 0.3004, 0.9633], ["Si", 0.7368, 0.4071, 0.9213], ["O", 0.8323, 0.1125, 0.9004], ["Si", 0.2792, 0.0261, 0.8937], ["Si", 0.1124, 0.2636, 0.6753], ["O", 0.313, 0.6579, 0.7056], ["O", 0.6404, 0.8106, 0.9569], ["O", 0.5911, 0.5746, 0.9105], ["O", 0.3163, 0.6155, 0.6484], ["O", 0.9702, 0.7106, 0.8536], ["O", 0.3851, 0.2222, 0.6442], ["O", 0.7966, 0.4871, 0.8234], ["O", 0.7651, 0.1214, 0.6411], ["Si", 0.9546, 0.8742, 0.6604], ["O", 0.104, 0.9725, 0.9726], ["O", 0.4757, 0.5185, 0.9625], ["O", 0.5744, 0.096, 0.8055], ["O", 0.2848, 0.5896, 0.8124], ["O", 0.5868, 0.896, 0.7443], ["O", 0.5664, 0.9764, 0.9319], ["Si", 0.2576, 0.1195, 0.6686], ["O", 0.7508, 0.3175, 0.7774], ["O", 0.2413, 0.3937, 0.907], ["O", 0.4424, 0.3973, 0.7375], ["O", 0.5444, 0.3643, 0.6905], ["O", 0.017, 0.5054, 0.7976], ["O", 0.9183, 0.961, 0.8722], ["Al", 0.3289, 0.315, 0.8923], ["Si", 0.9005, 0.1411, 0.9322], ["Si", 0.3879, 0.5801, 0.7891], ["O", 0.9828, 0.4991, 0.6458], ["Si", 0.6056, 0.5094, 0.8794], ["O", 0.6865, 0.425, 0.8901], ["Si", 0.3078, 0.5556, 0.6806], ["Si", 0.1447, 0.5904, 0.8215], ["O", 0.3242, 0.7898, 0.9699], ["Si", 0.5447, 0.3612, 0.6564], ["Al", 0.8388, 0.3939, 0.6715]]}, "structure_after_r2scan": {"lattice_angstrom": [[9.567, 5.524, 0.0], [-9.567, 5.524, 0.0], [0.0, 0.0, 46.307]], "sites_fractional": [["Ga", 0.0034, 0.5009, 0.6065], ["Ga", 0.179, 0.8367, 0.6075], ["Ga", 0.9971, 0.0013, 0.6042], ["Ga", 0.1668, 0.3316, 0.6056], ["Ga", 0.3395, 0.6643, 0.61], ["Ga", 0.3402, 0.1755, 0.6029], ["Ga", 0.5116, 0.5075, 0.6042], ["Ga", 0.6792, 0.8414, 0.6077], ["Ga", 0.5037, 0.9996, 0.6059], ["Ga", 0.6747, 0.3376, 0.6044], ["Ga", 0.849, 0.6797, 0.6074], ["Ga", 0.8325, 0.1652, 0.6045], ["N", 0.1727, 0.6671, 0.5939], ["N", 0.3393, 0.0051, 0.5935], ["N", 0.1694, 0.1657, 0.5913], ["N", 0.3378, 0.4988, 0.593], ["N", 0.4989, 0.8316, 0.5926], ["N", 0.5082, 0.3374, 0.5905], ["N", 0.6802, 0.6767, 0.5927], ["N", 0.8345, 0.0056, 0.5892], ["N", 0.6652, 0.1688, 0.5912], ["N", 0.839, 0.5072, 0.5928], ["N", 0.0148, 0.8396, 0.5918], ["N", 0.0003, 0.3351, 0.5923], ["Ga", 0.1681, 0.6668, 0.551], ["Ga", 0.3338, 0.9997, 0.5501], ["Ga", 0.1661, 0.1662, 0.5494], ["Ga", 0.3337, 0.5005, 0.5505], ["Ga", 0.4994, 0.8322, 0.5507], ["Ga", 0.5016, 0.3342, 0.5489], ["Ga", 0.6697, 0.6697, 0.5503], ["Ga", 0.8324, 0.0001, 0.5487], ["Ga", 0.666, 0.1664, 0.5495], ["Ga", 0.8344, 0.5019, 0.5502], ["Ga", 0.0021, 0.834, 0.55], ["Ga", 0.9996, 0.3334, 0.55], ["N", 0.0, 0.5, 0.536], ["N", 0.1667, 0.8333, 0.536], ["N", 0.0, 0.0, 0.536], ["N", 0.1667, 0.3333, 0.536], ["N", 0.3333, 0.6667, 0.536], ["N", 0.3333, 0.1667, 0.536], ["N", 0.5, 0.5, 0.536], ["N", 0.6667, 0.8333, 0.536], ["N", 0.5, 0.0, 0.536], ["N", 0.6667, 0.3333, 0.536], ["N", 0.8333, 0.6667, 0.536], ["N", 0.8333, 0.1667, 0.536], ["Ga", 0.0, 0.5, 0.4937], ["Ga", 0.1667, 0.8333, 0.4937], ["Ga", 0.0, 0.0, 0.4937], ["Ga", 0.1667, 0.3333, 0.4937], ["Ga", 0.3333, 0.6667, 0.4937], ["Ga", 0.3333, 0.1667, 0.4937], ["Ga", 0.5, 0.5, 0.4937], ["Ga", 0.6667, 0.8333, 0.4937], ["Ga", 0.5, 0.0, 0.4937], ["Ga", 0.6667, 0.3333, 0.4937], ["Ga", 0.8333, 0.6667, 0.4937], ["Ga", 0.8333, 0.1667, 0.4937], ["N", 0.1667, 0.6667, 0.4799], ["N", 0.3333, 1.0, 0.4799], ["N", 0.1667, 0.1667, 0.4799], ["N", 0.3333, 0.5, 0.4799], ["N", 0.5, 0.8333, 0.4799], ["N", 0.5, 0.3333, 0.4799], ["N", 0.6667, 0.6667, 0.4799], ["N", 0.8333, 1.0, 0.4799], ["N", 0.6667, 0.1667, 0.4799], ["N", 0.8333, 0.5, 0.4799], ["N", 0.0, 0.8333, 0.4799], ["N", 1.0, 0.3333, 0.4799], ["Ga", 0.1667, 0.6667, 0.4376], ["Ga", 0.3333, 1.0, 0.4376], ["Ga", 0.1667, 0.1667, 0.4376], ["Ga", 0.3333, 0.5, 0.4376], ["Ga", 0.5, 0.8333, 0.4376], ["Ga", 0.5, 0.3333, 0.4376], ["Ga", 0.6667, 0.6667, 0.4376], ["Ga", 0.8333, 1.0, 0.4376], ["Ga", 0.6667, 0.1667, 0.4376], ["Ga", 0.8333, 0.5, 0.4376], ["Ga", 0.0, 0.8333, 0.4376], ["Ga", 1.0, 0.3333, 0.4376], ["N", 0.0, 0.5, 0.4238], ["N", 0.1667, 0.8333, 0.4238], ["N", 0.0, 0.0, 0.4238], ["N", 0.1667, 0.3333, 0.4238], ["N", 0.3333, 0.6667, 0.4238], ["N", 0.3333, 0.1667, 0.4238], ["N", 0.5, 0.5, 0.4238], ["N", 0.6667, 0.8333, 0.4238], ["N", 0.5, 0.0, 0.4238], ["N", 0.6667, 0.3333, 0.4238], ["N", 0.8333, 0.6667, 0.4238], ["N", 0.8333, 0.1667, 0.4238], ["Ga", 0.0, 0.5, 0.3816], ["Ga", 0.1667, 0.8333, 0.3816], ["Ga", 0.0, 0.0, 0.3816], ["Ga", 0.1667, 0.3333, 0.3816], ["Ga", 0.3333, 0.6667, 0.3816], ["Ga", 0.3333, 0.1667, 0.3816], ["Ga", 0.5, 0.5, 0.3816], ["Ga", 0.6667, 0.8333, 0.3816], ["Ga", 0.5, 0.0, 0.3816], ["Ga", 0.6667, 0.3333, 0.3816], ["Ga", 0.8333, 0.6667, 0.3816], ["Ga", 0.8333, 0.1667, 0.3816], ["N", 0.1667, 0.6667, 0.3677], ["N", 0.3333, 1.0, 0.3677], ["N", 0.1667, 0.1667, 0.3677], ["N", 0.3333, 0.5, 0.3677], ["N", 0.5, 0.8333, 0.3677], ["N", 0.5, 0.3333, 0.3677], ["N", 0.6667, 0.6667, 0.3677], ["N", 0.8333, 1.0, 0.3677], ["N", 0.6667, 0.1667, 0.3677], ["N", 0.8333, 0.5, 0.3677], ["N", 0.0, 0.8333, 0.3677], ["N", 1.0, 0.3333, 0.3677], ["H", 0.3333, 1.0, 0.3457], ["H", 0.1667, 0.1667, 0.3457], ["H", 0.3333, 0.5, 0.3457], ["H", 0.5, 0.8333, 0.3457], ["H", 0.6667, 0.6667, 0.3457], ["H", 0.6667, 0.1667, 0.3457], ["H", 0.8333, 0.5, 0.3457], ["H", 0.0, 0.8333, 0.3457], ["H", 1.0, 0.3333, 0.3457], ["Ga", 0.0005, 0.5097, 0.0008], ["Ga", 0.1522, 0.8216, 0.9987], ["Ga", 0.0052, 0.9946, 0.0029], ["Ga", 0.1688, 0.3341, 0.0004], ["Ga", 0.332, 0.6777, 0.0014], ["Ga", 0.3197, 0.1544, 0.001], ["Ga", 0.4919, 0.5012, 0.0008], ["Ga", 0.6642, 0.8339, 0.9955], ["Ga", 0.4884, 0.998, 0.9957], ["Ga", 0.6514, 0.321, 0.9992], ["Ga", 0.8303, 0.6592, 0.0044], ["Ga", 0.8302, 0.1606, 0.9987], ["N", 0.1635, 0.6652, 0.0165], ["N", 0.3224, 0.9908, 0.0131], ["N", 0.1646, 0.167, 0.0159], ["N", 0.3296, 0.5067, 0.0145], ["N", 0.5062, 0.8416, 0.0131], ["N", 0.4897, 0.3272, 0.012], ["N", 0.6653, 0.6667, 0.0128], ["N", 0.8348, 0.9943, 0.0127], ["N", 0.6629, 0.1627, 0.0126], ["N", 0.8204, 0.4864, 0.0133], ["N", 0.9913, 0.8218, 0.0168], ["N", 0.997, 0.3354, 0.0113], ["Ga", 0.1669, 0.6671, 0.0572], ["Ga", 0.3323, 0.9979, 0.0554], ["Ga", 0.1669, 0.1672, 0.0571], ["Ga", 0.3323, 0.5014, 0.0561], ["Ga", 0.502, 0.8358, 0.0551], ["Ga", 0.4987, 0.3324, 0.0556], ["Ga", 0.6664, 0.6684, 0.0556], ["Ga", 0.8326, 0.9982, 0.0551], ["Ga", 0.6659, 0.1654, 0.055], ["Ga", 0.8318, 0.4974, 0.0564], ["Ga", 0.0002, 0.8325, 0.0576], ["Ga", 0.9994, 0.3334, 0.0549], ["N", 0.0, 0.5, 0.0699], ["N", 0.1667, 0.8333, 0.0699], ["N", 0.0, 0.0, 0.0699], ["N", 0.1667, 0.3333, 0.0699], ["N", 0.3333, 0.6667, 0.0699], ["N", 0.3333, 0.1667, 0.0699], ["N", 0.5, 0.5, 0.0699], ["N", 0.6667, 0.8333, 0.0699], ["N", 0.5, 0.0, 0.0699], ["N", 0.6667, 0.3333, 0.0699], ["N", 0.8333, 0.6667, 0.0699], ["N", 0.8333, 0.1667, 0.0699], ["Ga", 0.0, 0.5, 0.1122], ["Ga", 0.1667, 0.8333, 0.1122], ["Ga", 0.0, 0.0, 0.1122], ["Ga", 0.1667, 0.3333, 0.1122], ["Ga", 0.3333, 0.6667, 0.1122], ["Ga", 0.3333, 0.1667, 0.1122], ["Ga", 0.5, 0.5, 0.1122], ["Ga", 0.6667, 0.8333, 0.1122], ["Ga", 0.5, 0.0, 0.1122], ["Ga", 0.6667, 0.3333, 0.1122], ["Ga", 0.8333, 0.6667, 0.1122], ["Ga", 0.8333, 0.1667, 0.1122], ["N", 0.1667, 0.6667, 0.126], ["N", 0.3333, 1.0, 0.126], ["N", 0.1667, 0.1667, 0.126], ["N", 0.3333, 0.5, 0.126], ["N", 0.5, 0.8333, 0.126], ["N", 0.5, 0.3333, 0.126], ["N", 0.6667, 0.6667, 0.126], ["N", 0.8333, 1.0, 0.126], ["N", 0.6667, 0.1667, 0.126], ["N", 0.8333, 0.5, 0.126], ["N", 0.0, 0.8333, 0.126], ["N", 1.0, 0.3333, 0.126], ["Ga", 0.1667, 0.6667, 0.1683], ["Ga", 0.3333, 1.0, 0.1683], ["Ga", 0.1667, 0.1667, 0.1683], ["Ga", 0.3333, 0.5, 0.1683], ["Ga", 0.5, 0.8333, 0.1683], ["Ga", 0.5, 0.3333, 0.1683], ["Ga", 0.6667, 0.6667, 0.1683], ["Ga", 0.8333, 1.0, 0.1683], ["Ga", 0.6667, 0.1667, 0.1683], ["Ga", 0.8333, 0.5, 0.1683], ["Ga", 0.0, 0.8333, 0.1683], ["Ga", 1.0, 0.3333, 0.1683], ["N", 0.0, 0.5, 0.1821], ["N", 0.1667, 0.8333, 0.1821], ["N", 0.0, 0.0, 0.1821], ["N", 0.1667, 0.3333, 0.1821], ["N", 0.3333, 0.6667, 0.1821], ["N", 0.3333, 0.1667, 0.1821], ["N", 0.5, 0.5, 0.1821], ["N", 0.6667, 0.8333, 0.1821], ["N", 0.5, 0.0, 0.1821], ["N", 0.6667, 0.3333, 0.1821], ["N", 0.8333, 0.6667, 0.1821], ["N", 0.8333, 0.1667, 0.1821], ["Ga", 0.0, 0.5, 0.2243], ["Ga", 0.1667, 0.8333, 0.2243], ["Ga", 0.0, 0.0, 0.2243], ["Ga", 0.1667, 0.3333, 0.2243], ["Ga", 0.3333, 0.6667, 0.2243], ["Ga", 0.3333, 0.1667, 0.2243], ["Ga", 0.5, 0.5, 0.2243], ["Ga", 0.6667, 0.8333, 0.2243], ["Ga", 0.5, 0.0, 0.2243], ["Ga", 0.6667, 0.3333, 0.2243], ["Ga", 0.8333, 0.6667, 0.2243], ["Ga", 0.8333, 0.1667, 0.2243], ["N", 0.1667, 0.6667, 0.2382], ["N", 0.3333, 1.0, 0.2382], ["N", 0.1667, 0.1667, 0.2382], ["N", 0.3333, 0.5, 0.2382], ["N", 0.5, 0.8333, 0.2382], ["N", 0.5, 0.3333, 0.2382], ["N", 0.6667, 0.6667, 0.2382], ["N", 0.8333, 1.0, 0.2382], ["N", 0.6667, 0.1667, 0.2382], ["N", 0.8333, 0.5, 0.2382], ["N", 0.0, 0.8333, 0.2382], ["N", 1.0, 0.3333, 0.2382], ["H", 0.3333, 1.0, 0.2602], ["H", 0.1667, 0.1667, 0.2602], ["H", 0.3333, 0.5, 0.2602], ["H", 0.5, 0.8333, 0.2602], ["H", 0.6667, 0.6667, 0.2602], ["H", 0.6667, 0.1667, 0.2602], ["H", 0.8333, 0.5, 0.2602], ["H", 0.0, 0.8333, 0.2602], ["H", 1.0, 0.3333, 0.2602], ["O", 0.1846, 0.759, 0.824], ["Si", 0.4912, 0.4109, 0.7716], ["O", 0.4418, 0.9253, 0.7015], ["O", 0.2418, 0.1453, 0.8778], ["O", 0.9018, 0.5139, 0.9248], ["Si", 0.8481, 0.4069, 0.8053], ["O", 0.8497, 0.2758, 0.8249], ["Si", 0.0067, 0.6677, 0.9367], ["O", 0.2245, 0.2225, 0.6882], ["O", 0.9702, 0.0381, 0.9372], ["Si", 0.0091, 0.6554, 0.7203], ["O", 0.0006, 0.3043, 0.9359], ["O", 0.2058, 0.535, 0.9525], ["O", 0.9661, 0.1517, 0.6882], ["Si", 0.4702, 0.9445, 0.7367], ["Si", 0.5173, 0.4844, 0.7093], ["Si", 0.7877, 0.9803, 0.879], ["O", 0.7981, 0.1072, 0.9615], ["O", 0.2296, 0.8991, 0.8727], ["Si", 0.578, 0.8352, 0.9267], ["O", 0.8285, 0.746, 0.8099], ["O", 0.3162, 0.5827, 0.7572], ["O", 0.8789, 0.9144, 0.6358], ["Si", 0.0506, 0.9511, 0.9392], ["O", 0.1218, 0.9725, 0.8314], ["O", 0.5639, 0.5005, 0.641], ["Al", 0.0074, 0.3256, 0.8442], ["Si", 0.257, 0.6619, 0.7382], ["Si", 0.5414, 0.1051, 0.9308], ["O", 0.9424, 0.7292, 0.6468], ["Si", 0.3575, 0.9257, 0.6734], ["O", 0.417, 0.3165, 0.9241], ["O", 0.4167, 0.5118, 0.688], ["O", 0.4129, 0.7168, 0.9212], ["Al", 0.8157, 0.761, 0.7239], ["O", 0.7225, 0.0142, 0.8514], ["O", 0.0769, 0.2234, 0.8453], ["O", 0.8153, 0.2721, 0.6962], ["O", 0.6963, 0.0008, 0.6906], ["O", 0.678, 0.3431, 0.6473], ["O", 0.8396, 0.1039, 0.7374], ["O", 0.7651, 0.0179, 0.7906], ["O", 0.6181, 0.8414, 0.6442], ["O", 0.1509, 0.421, 0.6856], ["O", 0.4984, 0.9909, 0.6495], ["O", 0.3216, 0.823, 0.7493], ["Si", 0.2812, 0.6946, 0.9397], ["Si", 0.1686, 0.3824, 0.9381], ["Al", 0.0504, 0.6722, 0.6656], ["O", 0.4387, 0.0905, 0.9043], ["O", 0.0877, 0.5889, 0.7382], ["O", 0.6594, 0.6262, 0.7121], ["Si", 0.5798, 0.1948, 0.7794], ["O", 0.1201, 0.0013, 0.653], ["Al", 0.0784, 0.0727, 0.8533], ["O", 0.491, 0.1131, 0.9643], ["O", 0.6458, 0.5424, 0.7731], ["O", 0.6694, 0.8501, 0.8985], ["O", 0.1233, 0.7699, 0.6973], ["O", 0.5438, 0.71, 0.7924], ["O", 0.9556, 0.7821, 0.933], ["O", 0.9045, 0.8622, 0.6931], ["Si", 0.7418, 0.9698, 0.7579], ["Si", 0.8276, 0.6491, 0.8353], ["O", 0.4842, 0.2672, 0.7817], ["O", 0.6927, 0.2456, 0.9261], ["Si", 0.8302, 0.1392, 0.704], ["O", 0.2311, 0.8184, 0.6491], ["O", 0.0108, 0.6542, 0.9724], ["O", 0.1619, 0.7171, 0.9242], ["O", 0.0858, 0.5008, 0.8504], ["Al", 0.7132, 0.0841, 0.8189], ["O", 0.382, 0.4361, 0.7907], ["Si", 0.1274, 0.8409, 0.844], ["O", 0.7078, 0.631, 0.8579], ["Si", 0.6532, 0.9883, 0.6575], ["O", 0.4556, 0.4203, 0.8677], ["O", 0.1912, 0.9997, 0.9222], ["O", 0.9095, 0.551, 0.693], ["Si", 0.5304, 0.4634, 0.9375], ["O", 0.6632, 0.4409, 0.9499], ["O", 0.5273, 0.1008, 0.7493], ["Al", 0.6993, 0.7104, 0.785], ["O", 0.1164, 0.2593, 0.6413], ["O", 0.7781, 0.8405, 0.7544], ["O", 0.3328, 0.0512, 0.6839], ["O", 0.9248, 0.7073, 0.7388], ["O", 0.2001, 0.3016, 0.9637], ["Si", 0.7366, 0.4059, 0.9215], ["O", 0.835, 0.113, 0.9017], ["Si", 0.2807, 0.0328, 0.893], ["Si", 0.1123, 0.2671, 0.6758], ["O", 0.3069, 0.6639, 0.7048], ["O", 0.6409, 0.8124, 0.9566], ["O", 0.5976, 0.5796, 0.9119], ["O", 0.3161, 0.616, 0.6482], ["O", 0.9726, 0.7179, 0.8536], ["O", 0.3844, 0.2258, 0.6444], ["O", 0.7939, 0.4921, 0.8247], ["O", 0.7707, 0.1284, 0.6415], ["Si", 0.9543, 0.8767, 0.661], ["O", 0.109, 0.9718, 0.9727], ["O", 0.4798, 0.5217, 0.9631], ["O", 0.5733, 0.1015, 0.8065], ["O", 0.2807, 0.5929, 0.8118], ["O", 0.5851, 0.9014, 0.7448], ["O", 0.5623, 0.973, 0.9304], ["Si", 0.2575, 0.1238, 0.6691], ["O", 0.7463, 0.3238, 0.7783], ["O", 0.2285, 0.3867, 0.9068], ["O", 0.4403, 0.3988, 0.7379], ["O", 0.5426, 0.3686, 0.6908], ["O", 0.0131, 0.5112, 0.7981], ["O", 0.924, 0.9672, 0.8726], ["Al", 0.3278, 0.3203, 0.8923], ["Si", 0.8969, 0.1376, 0.9338], ["Si", 0.3858, 0.5853, 0.7888], ["O", 0.982, 0.503, 0.6465], ["Si", 0.6084, 0.5157, 0.8803], ["O", 0.6843, 0.4255, 0.8906], ["Si", 0.3053, 0.5593, 0.6808], ["Si", 0.1432, 0.5966, 0.8214], ["O", 0.3257, 0.7878, 0.9695], ["Si", 0.5438, 0.3646, 0.6568], ["Al", 0.8382, 0.3974, 0.6721]]}, "definitions": "The barrier for holes is the channel's valence edge less the insulator's, and that for electrons is the insulator's conduction edge less the channel's. By our own rule, the glass's valence edge passes over one filled level for every 20 anions, which in oxides usually puts it 0.2 to 0.7 eV under the highest, and with nitrogen can put it further. Its conduction edge passes over up to as many empty levels that are spread over fewer than ten atoms.", "run_times": ["r²SCAN and HSE06 on the channel's crystal (4 atoms): 11 s on 16 vCPUs (Intel Xeon).", "melt, quench and vibrations of the glass with PET-MAD, 6 runs (116 atoms): 2,184 to 2,346 s each on 4 vCPUs (AMD EPYC).", "r²SCAN relaxation of the glass in the DFT code, 6 runs (116 atoms): 107 to 225 s each on 16 vCPUs (AMD EPYC, Intel Xeon).", "levels of the glass in the DFT code, once with HSE06 and twice with dielectric-dependent PBE0, 6 runs (116 atoms): 189 to 423 s each on 16 vCPUs (AMD EPYC).", "melt and quench of the insulator on the channel with PET-MAD, 10 runs (293 atoms): 692 to 1,812 s each on 16 vCPUs (AMD EPYC, Intel Xeon).", "r²SCAN relaxation of the stack in the DFT code, 10 runs (383 atoms): 244 to 848 s each on 16 vCPUs (AMD EPYC, Intel Xeon)."]}